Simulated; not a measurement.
{"step": "cyclo[CH(SiH3)CHCHCHCH]* → cyclo[CH(SiH2)CHCHCHCH]* + H*", "face": "δ-Ni₂Si(100)", "about": "Part of a network of reactions for the thermal atomic layer deposition of Ni2Si on itself. The slab was cut from the crystal at rev-vdW-DF2's lattice (a = 5.016, b = 3.715, c = 7.040 Å), and is 6.9 Å thick, with its lowest 44% of atoms held and Ni outermost. In rev-vdW-DF2 it had the lowest surface energy, by only 1 to 3%, of 57 endings of 9 low-index faces that aren't polar, each in its smallest cell, at chemical potentials midway between those of the film's equilibria with its two neighbouring solids. In rev-vdW-DF2's tests of this slab with Cl, CO and an adatom, a finer k-mesh than the energies' moved an energy of adsorption by up to 0.007 eV (0.5%), a wider cell (where the site was the same) by 0.009 eV (0.7%), and more held layers by 0.07 eV (5.0%), where the percentages are of those energies' mean size. The film is taken to be this form of the crystal, though it may grow in another, or be amorphous.", "method": "Plane-wave PAW DFT in our DFT code. rev-vdW-DF2 made the structures and vibrations, from starts that learned potentials proposed, and r²SCAN+rVV10, optB88-vdW and RPBE are single points on those structures. optB88-vdW is close kin to rev-vdW-DF2, so their agreement shows little, and RPBE has no dispersion, so it binds large fragments too weakly. A star marks what is adsorbed. Each fragment is alone in its cell on a clean face, where a film that grows is crowded and rough. Energies are electronic, with no zero-point energy unless they say so. The slab is Ni48Si24, with its lowest 32 atoms held, in a cell of 1.05 nm² by 22.5 Å, with a dipole correction. Its k-mesh is 2×2 shifted for structures and 3×3 for energies, which are extrapolated from a Gaussian smearing of 0.2 eV. Each energy had a search for lower electronic states. rev-vdW-DF2's also tested for a magnet, and the other methods have spin only where it found one. Wavenumbers are with the slab held still, so by the reduced mass the stretch of a bond to one of its atoms is too low, by up to about half where that atom is much the lighter. Reactants and products are each at their lowest found, and apart, from runs that aren't among those timed here. For a metal complex that any cycle doses, a whole silane, H2, O2, O3 and N2O, that is only among the forms in which it lands from the gas. Free molecules and solids were relaxed in rev-vdW-DF2 too, in cells and meshes of their own, and each method has one cutoff for them and the slab. Atoms count as bonded within 1.22 times the sum of their covalent radii plus 0.1 Å, and hollows of different stacking aren't told apart.", "search": "The learned potential PET-MAD began 18 scans and 40 guesses with the bonds half made, and refined the lowest, which it also tried at 24 other places. Another learned potential climbed from 32 copies of the lowest tops. DFT tried 1 of the lowest paths, and a lower one may exist. Moves between sites and conformers are taken to be faster than the step. One calculator jumped between all these structures, which is the likely cause of any warning on its trajectory's energy.", "known_errors": ["Against 15 barriers of small molecules on Ru, Rh, Ir and NiAl, derived from measurements (three are those of functionals that match molecular beams, one of them RPBE), the mean absolute error was 0.41 eV (46% of the mean size) in rev-vdW-DF2, 0.50 (55%) in r²SCAN+rVV10, 0.35 (39%) in optB88-vdW and 0.16 (18%) in RPBE. On average rev-vdW-DF2 put the 7 from the gas 0.56 eV (77%) too low, the 5 splittings on the surface 0.29 eV (31%) too low and the 3 recombinations 0.28 eV (22%) too high. In rev-vdW-DF2, 29 differences between them of over 0.2 eV (0.87 on average) were 58% off, and 86% had the right sign. So rev-vdW-DF2 missed our pass mark (0.2 eV and 25%, with differences under 50% off and 85% right in sign). RPBE met it. Trends between faces are barely tested. No measured case had a halogen, a precursor or a large ligand, or was on Mo or a silicide.", "A random 162 steps were searched again on PET-MAD alone, about three times as hard and from another seed. In rev-vdW-DF2 its top was over 0.1 eV lower (about 14% of a typical barrier) in 24, and that much higher in 11. Only 10 of the lower ones were converged saddles that lead to the products, and those were at most 0.5 eV lower.", "As a test of the program alone, VASP made r²SCAN+rVV10 single points on the same structures for 1099 steps of smaller fragments without spin. Its barriers differed from our DFT code's by a mean 0.004 eV (0.6% of their mean size), and by at most 0.03."], "outcome": "The top is a saddle that was converged on DFT's forces, with a negative curvature along its mode. DFT relaxations from its two sides gave the structures before and after it. Those could stop at 0.05 eV/Å, so either may be a shelf and no true minimum.", "top_above_the_reactants_eV": {"rev-vdW-DF2": 0.02, "r²SCAN+rVV10": 0.01, "optB88-vdW": 0.03, "RPBE": 0.03, "range": "0.02 eV, of values near zero (0.02 eV without RPBE)"}, "top_above_the_free_molecule_eV": {"rev-vdW-DF2": -3.06, "r²SCAN+rVV10": -3.47, "optB88-vdW": -2.83, "RPBE": -1.55, "range": "1.92 eV, 70% of their mean size (0.64 eV without RPBE)", "signs": "agree"}, "reaction_energy_eV": {"rev-vdW-DF2": -0.18, "r²SCAN+rVV10": -0.2, "optB88-vdW": -0.02, "RPBE": -0.12, "range": "0.18 eV, 138% of their mean size (0.18 eV without RPBE)", "signs": "too near zero to tell"}, "rates": {"about": "By transition-state theory, at kT/h over the highest in free energy of the top and the two sides, with no tunnelling, diffusion or count of equivalent paths. Where two fragments meet, a constant is per site, and is to be multiplied by both coverages. The adsorbate's atoms vibrate harmonically on a rigid slab, with imaginary modes and those under 50 cm⁻¹ raised to that, which understates the entropy of what is loosely bound.", "°C": [200, 300, 400], "forward": {"rev-vdW-DF2_zero_point_change_to_the_top_eV": -0.04, "rev-vdW-DF2_prefactor_over_the_top_at_300_°C_per_s": "8.3e+12", "log10_rate_constant_per_s": {"rev-vdW-DF2": [13.0, 13.1, 13.1], "r²SCAN+rVV10": [13.0, 13.1, 13.1], "optB88-vdW": [13.0, 13.0, 13.0], "RPBE": [13.0, 13.0, 13.1], "range": [0.0, 0.1, 0.1], "range_without_RPBE": [0.0, 0.1, 0.1]}}, "backward": {"rev-vdW-DF2_zero_point_change_to_the_top_eV": 0.03, "rev-vdW-DF2_prefactor_over_the_top_at_300_°C_per_s": "1.5e+13", "log10_rate_constant_per_s": {"rev-vdW-DF2": [10.6, 11.2, 11.5], "r²SCAN+rVV10": [10.4, 11.0, 11.4], "optB88-vdW": [12.3, 12.5, 12.7], "RPBE": [11.3, 11.7, 11.9], "range": [1.9, 1.5, 1.3], "range_without_RPBE": [1.9, 1.5, 1.3]}}, "from_the_gas": {"about": "Of an ideal gas that is trapped at every collision, and then either leaves or takes this step, on 15 sites a nm².", "collisions_per_site_and_s_at_10_Pa": [8200.0, 7500.0, 6900.0], "log10_chance_per_collision": {"rev-vdW-DF2": [0.0, 0.0, 0.0], "r²SCAN+rVV10": [0.0, 0.0, 0.0], "optB88-vdW": [0.0, 0.0, 0.0], "RPBE": [0.0, 0.0, 0.0], "range": [0.0, 0.0, 0.0], "range_without_RPBE": [0.0, 0.0, 0.0]}}}, "in_rev-vdW-DF2": {"apart": {"cyclo[CH(SiH3)CHCHCHCH]*": "Si to 2 Ni; H to 1 Ni (×2); C to 1 Ni (×4)", "H*": "H to 2 Ni", "cyclo[CH(SiH2)CHCHCHCH]*": "Si to 3 Ni and 2 Si; H to 1 Ni (×2); C to 1 Ni (×4)"}, "along_the_path": {"before": {"eV_against_the_top_on_the_structures_mesh": -0.02, "parting_Si1–H4_Å": 1.79, "bonded": "Si to 2 Ni; H to 1 Ni (×2); C to 1 Ni (×4)"}, "top": {"eV_against_the_top_on_the_structures_mesh": 0.0, "parting_Si1–H4_Å": 2.08, "bonded": "Si to 2 Ni; H to 1 Ni (×2); C to 1 Ni (×4)"}, "after": {"eV_against_the_top_on_the_structures_mesh": -0.01, "parting_Si1–H4_Å": 2.35, "bonded": "Si to 2 Ni; H to 1 Ni; H to 1 Ni and 1 Si; C to 1 Ni (×4)"}}, "at_the_top": {"bonds_to_the_slab_Å": {"Si1–Ni(s)": [2.25, 2.28], "H2–Ni(s)": [1.59], "H4–Ni(s)": [1.53], "C7–Ni(s)": [2.14], "C9–Ni(s)": [2.12], "C11–Ni(s)": [2.07], "C13–Ni(s)": [2.12]}, "own_bonds_Å": {"Si1–H2": 1.7, "Si1–H3": 1.5, "Si1–C5": 1.91, "C5–C7": 1.52, "C7–C9": 1.41, "C9–C11": 1.48, "C5–C13": 1.52, "C11–C13": 1.41}, "bader_charge_e": -0.14, "bader_charges_e": {"Si1": 2.0, "C5": -0.61, "C7": -0.1, "C9": -0.11, "C11": -0.12, "C13": -0.11}, "work_function_eV": {"clean": 4.95, "with_it": 4.26}, "d_band_centre_of_the_bonded_atoms_when_clean_eV": -1.48, "largest_move_of_a_slab_atom_Å": 0.48, "wavenumbers_cm-1": "356i 116 118 172 242 259 308 317 359 405 452 513 559 615 698 729 747 760 771 807 854 879 926 964 975 1045 1050 1081 1102 1146 1232 1316 1350 1404 1578 1708 2118 2827 3087 3093 3103 3111", "structure_Å": "Si1 0.00 0.00 1.65; H2 -0.96 -1.41 1.64; H3 0.92 -0.37 2.77; H4 1.50 1.23 0.88; C5 -1.27 1.28 2.31; H6 -1.08 1.29 3.40; C7 -1.18 2.72 1.84; H8 -0.29 3.32 2.04; C9 -2.48 3.25 1.74; H10 -2.74 4.30 1.81; C11 -3.45 2.15 1.94; H12 -4.50 2.32 2.18; C13 -2.74 0.95 2.13; H14 -3.17 0.04 2.53; Ni(s) 0.96 0.49 -0.35; Ni(s) -0.76 -1.39 0.06; Ni(s) -1.69 3.02 -0.21; Ni(s) -3.43 1.16 0.13"}}, "doubts": ["Some of these results are doubtful; see the notes after them."], "notes_on_the_results": {"doubts": ["On PET-MAD the molecule broke as it landed in 16 of 112 tries, so it probably also has a faster way to split than this one."]}, "run_times": ["a search for a fragment's poses with the learned potential PET-MAD (86 atoms): 982 s on 16 vCPUs (Intel Xeon).", "a search for a step's saddles with the learned potential PET-MAD (86 atoms): 825 s on 16 vCPUs (AMD EPYC).", "rev-vdW-DF2 search for a saddle and its ends in our DFT code, with the learned potential PET-MAD choosing the steps (86 atoms): 175 s on 16 vCPUs (AMD EPYC).", "rev-vdW-DF2 relaxation of a slab in our DFT code (72 atoms): 23 s on 16 vCPUs (AMD EPYC).", "rev-vdW-DF2 single point on a slab in our DFT code, with a search for lower electronic states, 3 runs (72 to 86 atoms): 21 to 228 s each on 16 vCPUs (AMD EPYC).", "r²SCAN+rVV10 single point on a slab in our DFT code, with a search for lower electronic states, 2 runs (72 to 86 atoms): 89 to 258 s each on 16 vCPUs (AMD EPYC, Intel Xeon).", "optB88-vdW single point on a slab in our DFT code, with a search for lower electronic states, 2 runs (72 to 86 atoms): 32 to 73 s each on 16 vCPUs (AMD EPYC).", "RPBE single point on a slab in our DFT code, with a search for lower electronic states, 2 runs (72 to 86 atoms): 26 to 55 s each on 16 vCPUs (AMD EPYC, Intel Xeon).", "searches for saddles and their ends with a learned potential, and not DFT (86 atoms): 24 s on one shared H100.", "rev-vdW-DF2 force constants of an adsorbate by finite differences in our DFT code, 3 runs (86 atoms): 444 to 732 s each on 16 vCPUs (Intel Xeon)."]}